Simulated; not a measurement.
{"property": "capture of carriers at a defect's level", "host": "wurtzite AlN", "formula": "AlN", "space_group": "P6_3mc", "defect": "B on a site of Al next to O on a site of N", "symbol": "B_Al–O_N", "level": "(+1/0)", "series": ["Capture at the levels of B_Al–O_N in wurtzite AlN", "Capture at the (+1/0) level of B_Al in wurtzite AlN, alone and with a neighbouring defect", "Capture at the (+1/0) level of O_N in wurtzite AlN, alone and with a neighbouring defect"], "method": "Every value is calculated by DFT, and not measured, in our plane-wave PAW DFT code. Each is under its method's name: the screened hybrid HSE06; DD-r²SCAN, which is r²SCAN with a share of 1/ε∞ = 0.236 of unscreened exact exchange; the middle-range hybrid HISS; or plain r²SCAN, whose gap is too narrow. The cell has 160 sites, on r²SCAN's lattice, with one mean-value k-point and smooth cutoffs centred on 510 eV (HSE06 and HISS) and 540 eV (DD-r²SCAN and r²SCAN). Each charge's start came from a search of many sites, shapes and spins in r²SCAN and HSE06, on an earlier build. HSE06 relaxed those starts. To find two states that a downhill path joins, one charge's structure is then given the other charge and relaxed. Each method relaxed both states at those spins, and followed each along the line through the minima, with closed shells kept unpolarised. Lower electronic states were searched for at both minima's structures, and not at the other points. The points take a looser SCF tolerance than the default, which moved a test's energy by under 0.2 meV. Where the carrier leaves its orbital on the defect, the difference of the two curves is extended as a straight line. Levels have Kumagai and Oba's correction (Phys. Rev. B 89, 195205), and count from that method's own band edges. The ions beyond the cell are added, as a second vibration that a point charge displaces, to the relaxation energies, Huang–Rhys factors, light, barriers and cross-sections. Cross-sections follow Alkauskas, Yan and Van de Walle (Phys. Rev. B 90, 075202), on each method's anharmonic curves. All take HSE06's electron–phonon coupling with the bands within 26 meV of the edge, uncorrected for the cell's charge, and a point charge's Sommerfeld factor at HSE06's harmonic mean mass. That analysis is by our own code. There is no spin–orbit coupling, dispersion term, vibrational entropy or narrowing of the gap by vibrations.", "lab_check": {"result": "This kind missed most of the marks that were set before it was compared with measurements. Only its levels passed. The figures are HSE06's, mostly for Si, Ge and GaN, and no gate oxide or silicon nitride was checked.", "levels": "Passed in HSE06 and DD-r²SCAN, and missed in the other two. 55 of 57 were found, and missed by 0.13 eV on average (10% of the gap), and by up to 0.67. DD-r²SCAN's missed by 0.13, HISS's by 0.18 and r²SCAN's by 0.28. Differences within a host missed by 0.14 eV, which is 90% of their mean size, though those over 0.2 eV had the right sign in 93% of pairs. The only three in oxides (Ga₂O₃ and ZnO) were all about 0.4 eV too shallow (34 to 71% of their depth). HSE06's gaps of GaN and AlN are 8% too narrow, and the other hybrids' 5 to 16% too wide. Oxides' gaps may be further off.", "relaxation_energies": "Missed. 20 were too large by 0.17 eV on average (53% of the measured mean), as an offset and not a factor, and the other hybrids' were larger still. In GaN about 0.07 eV of that comes from how the measured ones are defined. Changes within a host were good to 28%, and those over 0.1 eV had the right sign in 96% of pairs. Ten phonon energies were 37% too low, largely as they leave out the ions beyond the cell.", "light": "Missed. All 16 energies were too low, by 0.45 eV on average (17%; DD-r²SCAN's missed by 12% and HISS's by 11%) and by up to 1.3 in ZnO, though changes over 0.2 eV within a host all had the right sign. Ten widths in GaN were within 11% on average, but their order was unreliable.", "cross_sections": "Missed badly. 30 of 44 got a value. The 16 that release under three times their relaxation energy were off by a median factor of 10, and by up to 10⁵. The other 14 were off by a median factor of about 6,000, and by up to 10¹⁰ or more, nearly all too low, as were all 7 at attractive centres.", "barriers": "Missed. The cross-sections' own had a value for only 11, which missed by 0.02 eV on average, or as much as their size. Of the 16 classical barriers on the curves, 8 were under 0.1 eV, and the rest were 0.12 to 2.3 eV. So a high barrier or a small cross-section here doesn't show that the real capture is slow."}, "known_error": "A random sample, of 69 levels of 25 defects, was repeated in HSE06 in a cell about twice as large, at one k-point. In gaps over 2 eV the levels moved by 0.3% of the gap on average, the relaxation energies by 1.5% of their mean and the barriers by 5% of theirs. In narrower gaps those were 1.3%, 7% and 27%, the last mostly in a few cases. Cross-sections typically moved under twofold, but at worst by over 10⁵ (in Ge). By the later, fuller set of those repeats, about one in nine distances between the minima, and one in seven Huang–Rhys factors, moved by 10% or more. Searching 26 crossings in all coordinates changed their barriers by about 20% of their mean, and lowered 5 by over 0.1 eV. In a small cell, VASP's HSE06 repeated 172 sums of the two relaxation energies to 0.3% of their mean in the wider gaps, and to 0.5% in the narrower. In one more it ended in another electronic state, and was 55% higher. A barrier that rests on an extended curve is rough. Searching 61 defects again, with three times the random moves, found a lower state at 7 of their 183 stable charges (4%).", "definitions": "Q is the mass-weighted distance along the straight line from the higher charge's minimum (x = 0) to the lower's (x = 1). A charge's relaxation energy is its energy at the other's structure above its own minimum. Its phonon energy is from the cell's curvature along Q about that minimum, and its Huang–Rhys factor counts the phonons in its relaxation. A barrier on the curves is the least classical energy at which the two states meet, with the carrier at its band's edge. Tunnelling or a crossing off the line can make a real activation energy far lower, and a repulsive centre's field adds to it. Marcus's is (released − λ)²/4λ, for the mean relaxation energy λ, where the two are within twofold. A capture is inverted if it releases more than the final charge's relaxation energy. Light's energies are vertical ones, between the level and that band's edge. They're given where they lie in the gap and both charges keep the carrier on the defect, and don't show that it glows. A width is at half height, for a Gaussian. It takes one vibration along the line for all those in the cell, and so is narrower than they would give wherever soft and stiff ones both take part. A cross-section is for direct capture by many phonons alone, into one final structure, and is the coefficient over √(3kT/m), with the density-of-states mass. It leaves out capture through excited or hydrogen-like states, other vibrations, Auger capture and light, so a real one can be far larger. The carrier is taken to be in its band, though many oxides trap holes by themselves. A host's atom between the sites, with an empty site beside it, has sometimes just swung aside by about 1 Å, with its bonds whole. A small v is a vacancy.", "band_gap_eV": {"HSE06": 5.59, "DD-r²SCAN": 6.65, "HISS": 6.62, "r²SCAN": 4.91}, "level_above_valence_band_eV": {"HSE06": 4.75, "DD-r²SCAN": 5.23, "HISS": 5.31, "r²SCAN": 4.11}, "distance_between_the_minima_u½Å": {"HSE06": 1.25, "DD-r²SCAN": 1.28, "HISS": 1.27, "r²SCAN": 1.27}, "longest_move_of_an_atom_Å": {"HSE06": 0.23, "DD-r²SCAN": 0.24, "HISS": 0.24, "r²SCAN": 0.24}, "part_of_each_relaxation_energy_from_ions_beyond_the_cell_eV": 0.2, "states": [{"charge": 1, "net_spin_μB": 0, "structure_in_HSE06": "One B lies 0.52 Å from a 4-fold site of Al, with 3 N at 1.53 Å. One O lies on a 4-fold site of N, with 3 Al at 1.83 to 1.85 Å. Those two atoms are 2.68 Å apart.", "relaxation_energy_eV": {"HSE06": 1.4, "DD-r²SCAN": 1.54, "HISS": 1.56, "r²SCAN": 1.42}, "phonon_energy_meV": {"HSE06": 79, "DD-r²SCAN": 82, "HISS": 83, "r²SCAN": 79}, "Huang_Rhys_factor": {"HSE06": 17.0, "DD-r²SCAN": 18.0, "HISS": 18.0, "r²SCAN": 17.0}}, {"charge": 0, "net_spin_μB": 1, "structure_in_HSE06": "One B lies 0.75 Å from a 4-fold site of Al, with 3 N at 1.59 to 1.60 Å and 1 Al at 2.46 Å. One O lies 0.32 Å from a 4-fold site of N, with 3 Al at 1.82 to 1.83 Å. Those two atoms are 2.96 Å apart.", "relaxation_energy_eV": {"HSE06": 0.9, "DD-r²SCAN": 1.02, "HISS": 1.03, "r²SCAN": 0.91}, "phonon_energy_meV": {"HSE06": 72, "DD-r²SCAN": 76, "HISS": 77, "r²SCAN": 72}, "Huang_Rhys_factor": {"HSE06": 11.0, "DD-r²SCAN": 13.0, "HISS": 13.0, "r²SCAN": 12.0}}], "electron_capture": {"reaction": "B_Al–O_N(+1) + e⁻ → B_Al–O_N(0)", "centre": "attractive", "energy_released_eV": {"HSE06": 0.85, "DD-r²SCAN": 1.42, "HISS": 1.3, "r²SCAN": 0.79}, "barrier_on_the_curves_eV": {"HSE06": 0.0, "DD-r²SCAN": 0.09, "HISS": 0.04, "r²SCAN": 0.01}, "Marcus's_barrier_eV": {"HSE06": 0.02, "DD-r²SCAN": 0.0, "HISS": 0.0, "r²SCAN": 0.03}, "emitted_light_eV": {"DD-r²SCAN": 0.39, "HISS": 0.27}, "absorbed_light_that_frees_the_carrier_eV": {"HSE06": 2.25, "DD-r²SCAN": 2.96, "HISS": 2.86, "r²SCAN": 2.21}, "direct_multiphonon_cross_section_at_300_K_cm²": {"HSE06": 5.7e-14, "DD-r²SCAN": 1.5e-14, "HISS": 3e-14, "r²SCAN": 4.9e-14}, "its_range_among_the_hybrids_in_decades": 0.6, "in_HSE06": {"coupling_eV_per_u½Å": 0.049, "coupling_taken_at": "B_Al–O_N(0)", "Sommerfeld_factor_at_300_K": 11.0, "coefficient_at_300_K_cm³_per_s": 1.2e-06, "cross_section_cm²": {"150 K": 1.2e-13, "450 K": 3.6e-14}, "its_activation_energy_near_300_K_eV": -0.03}}, "hole_capture": {"reaction": "B_Al–O_N(0) + h⁺ → B_Al–O_N(+1)", "centre": "neutral", "energy_released_eV": {"HSE06": 4.75, "DD-r²SCAN": 5.23, "HISS": 5.31, "r²SCAN": 4.11}, "barrier_on_the_curves_eV": {"DD-r²SCAN": "over 2.5", "HISS": "over 2.5"}, "Marcus's_barrier_eV": {"HSE06": "over 2.5", "DD-r²SCAN": "over 2.5", "HISS": "over 2.5", "r²SCAN": 1.86}, "emitted_light_eV": {"HSE06": 3.35, "DD-r²SCAN": 3.69, "HISS": 3.76, "r²SCAN": 2.69}, "its_width_at_0_K_eV": {"HSE06": 0.84, "DD-r²SCAN": 0.88, "HISS": 0.9, "r²SCAN": 0.84}, "absorbed_light_that_frees_the_carrier_eV": {"DD-r²SCAN": 6.25, "HISS": 6.34}, "doubts_on_the_cross_section": "In HSE06 the capture releases over three times its relaxation energy, where one vibration gives far too little, and other routes usually take over.", "direct_multiphonon_cross_section_at_300_K_cm²": {"HSE06": "under 1e-24", "DD-r²SCAN": "under 1e-24", "HISS": "under 1e-24", "r²SCAN": 7.5e-24}, "in_HSE06": {"coupling_eV_per_u½Å": 0.017, "coupling_taken_at": "B_Al–O_N(+1)", "Sommerfeld_factor_at_300_K": 1.0}}, "agreement_between_methods": {"the_level_lies": {"in the gap's upper half": "HSE06, DD-r²SCAN, HISS and r²SCAN"}, "the_lower_barrier_on_the_curves_is": {"the electron's": "HSE06, DD-r²SCAN, HISS and r²SCAN"}, "the_electron's_capture_is": {"not inverted": "HSE06 and r²SCAN", "inverted": "DD-r²SCAN and HISS"}, "the_hole's_capture_is": {"inverted": "HSE06, DD-r²SCAN, HISS and r²SCAN"}, "range_of_λ_among_the_hybrids_as_percent_of_its_mean": 12}, "atoms_in_HSE06": {"orbital_that_takes_the_carrier": "By Löwdin's projections at x = 0.5 and one k-point, which can make like atoms differ, it has 48% on B1 (mostly p), 6% on Al4 (mostly p) and 6% on Al5 (mostly p), and 3% on the half of the atoms that is furthest from the defect.", "bonds_and_near_distances_that_change_most_Å_from_+1_to_0": ["Al4–B1 2.721 → 2.458", "N1–B1 1.526 → 1.596", "N3–B1 1.527 → 1.592", "N2–B1 1.526 → 1.591", "N2–Al7 1.981 → 1.919", "Al6–N3 1.979 → 1.918"], "columns": "atom | place at x = 0, in Å from the defect's middle | move to x = 1, in Å | moments at x = 0 and 1, in μB | Bader charges likewise", "nearest_atoms": ["B1 | -1.10 -0.64 0.44 | -0.20 -0.11 0.06 | 0.00 0.34 | 2.24 1.62", "O1 | 1.10 0.64 -0.44 | 0.04 0.02 -0.01 | 0.00 0.00 | -1.74 -1.75", "N1 | -0.76 -0.44 1.91 | 0.00 0.00 0.06 | 0.00 0.05 | -2.42 -2.42", "N2 | -2.07 0.33 -0.23 | -0.03 0.06 -0.04 | 0.00 0.07 | -2.41 -2.44", "N3 | -0.75 -1.97 -0.23 | 0.03 -0.05 -0.04 | 0.00 0.07 | -2.41 -2.44", "Al1 | 2.47 -0.37 0.23 | 0.00 0.00 0.00 | 0.00 0.00 | 2.50 2.50", "Al2 | 0.91 2.33 0.22 | 0.00 0.00 0.00 | 0.00 0.00 | 2.50 2.50", "Al3 | 0.91 0.53 -2.27 | -0.01 -0.01 0.01 | 0.00 0.00 | 2.50 2.50", "Al4 | -3.81 -0.43 0.27 | 0.08 -0.03 0.02 | 0.00 0.08 | 2.48 2.47", "Al5 | -2.28 -3.09 0.27 | 0.01 0.08 0.02 | 0.00 0.08 | 2.48 2.47", "Al6 | 0.85 -3.01 0.27 | -0.01 0.01 -0.01 | 0.00 0.02 | 2.48 2.48", "Al7 | -2.18 2.25 0.27 | 0.00 -0.01 -0.01 | 0.00 0.02 | 2.48 2.48"]}, "curves_in_HSE06": {"columns": "x | Q in u½Å | the cell's energy in eV above its own minimum, of B_Al–O_N(+1) | of B_Al–O_N(0). Brackets mark a point that the curve leaves out, as one charge's electrons are changing their state there or before it, and a dash one that wasn't obtained.", "points": ["-1.54 | -1.93 | 2.586 | –", "-1.11 | -1.39 | 1.390 | –", "-0.72 | -0.90 | 0.593 | (1.603)", "-0.34 | -0.43 | 0.137 | 1.079", "0.00 | 0.00 | 0.000 | 0.697", "0.25 | 0.31 | 0.075 | 0.436", "0.50 | 0.63 | 0.300 | 0.213", "0.75 | 0.94 | 0.676 | 0.057", "1.00 | 1.25 | 1.201 | 0.000", "1.40 | 1.75 | 2.331 | 0.167", "1.75 | 2.19 | 3.601 | 0.616", "2.11 | 2.64 | 5.165 | 1.408", "2.48 | 3.12 | 7.034 | 2.603"]}, "host_crystal": {"primitive_cell_Å": ["3.1071 0.0000 0.0000", "-1.5536 2.6908 0.0000", "0.0000 0.0000 4.9789"], "supercell_matrix": [[-4, 0, 0], [1, -2, 2], [2, 5, 0]], "nearest_image_Å": 12.4, "means_over_directions_in_r²SCAN": {"optical_permittivity": 4.24, "static_permittivity": 8.23, "mean_longitudinal_optical_phonon_meV": 113}, "masses_of_one_band_and_valley_in_HSE06": {"electron": {"density_of_states": 0.3, "harmonic_mean": 0.3}, "hole": {"density_of_states": 1.6, "harmonic_mean": 0.64}}}, "run_times": ["HSE06 relaxation and search for lower electronic states in our DFT code, 3 runs (160 atoms): 17 to 20 s each on one H100.", "HSE06 in our DFT code: both charges' relaxations, the points of both curves, and the searches for lower electronic states (160 atoms): 149 s on one H100.", "HSE06 relaxation of the perfect supercell, and band edges in the primitive cell, in our DFT code (160 atoms): 10 s on one H200.", "HSE06 electron–phonon couplings with the band edges in our DFT code (160 atoms): 99 s on one H100.", "DD-r²SCAN in our DFT code: both charges' relaxations, the points of both curves, and the searches for lower electronic states (160 atoms): 157 s on one H100.", "DD-r²SCAN relaxation of the perfect supercell, and band edges in the primitive cell, in our DFT code (160 atoms): 15 s on one H200.", "HISS in our DFT code: both charges' relaxations, the points of both curves, and the searches for lower electronic states (160 atoms): 158 s on one H100.", "HISS relaxation of the perfect supercell, and band edges in the primitive cell, in our DFT code (160 atoms): 26 s on one H200.", "r²SCAN in our DFT code: both charges' relaxations, the points of both curves, and the searches for lower electronic states (160 atoms): 430 s on 32 vCPUs (AMD EPYC 9755).", "r²SCAN relaxation of the perfect supercell, and band edges in the primitive cell, in our DFT code (160 atoms): 20 s on one H200."]}